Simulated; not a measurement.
{"formula": "LaAgGa", "space_group": "Pmma", "property": "orbital make-up of the electronic states", "method": {"name": "r²SCAN, with Löwdin's projections of the states", "program": "our DFT code", "known_error": "In our tests on 61 crystals, our DFT code and VASP agreed within 0.05 eV on a centre and 1 point on a share nine times in ten, but another choice of orbitals often changes a share by 10 to 60% of itself, and typically moves a centre by 0.1 eV, or by 0.3 for an early metal's d and 0.7 for a metal's p."}, "notes": ["Our DFT code projects the states on free atoms' orbitals, made orthogonal by Löwdin's method, and our own script averages over energy, so counts and shares are approximate.", "A shell's centre is the mean energy of the middle 80% of its filled states, over all its element's atoms, and its marks are the means around their 10% and 90% points. Its count includes its share of the bonds, so a formally empty shell has one too.", "Energies are from the Fermi level, and states are counted down to −12 eV, or −17 for La 5d, Ga 4s and Ga 4p. A shell may have gaps between its marks, so its centre is a mean and needn't be a level. Weight in a distant band can pull a mark far out, and the centre too.", "Densities of states are of both spins, and are converged to about 5%, except beside narrow peaks and in dips. Those at the Fermi level are averaged over about 0.1 eV, so beside a steep edge they take in its tail.", "The rest of the states lies in shells that aren't named, such as most elements' outer s, or in no orbital, as between the atoms. Most metals' empty p shells aren't projected on, so their neighbours' counts and shares take in part of that weight.", "The d shell of La is wide enough to take in part of the neighbours' states, so its weight in the filled states and at the Fermi level can be too high.", "The f shell of La is empty in the free atom, so its count is mixed in from other states, and its weight in the filled states and at the Fermi level depends much on the projection."], "caution": "The crystal's structure or ground state is in some doubt; see the notes after the results.", "structure": {"cell": {"a": 4.339, "b": 4.156, "c": 8.235}, "sites": [["La", "2e", 0.25, 0, 0.2337], ["Ag", "2f", 0.25, 0.5, 0.5997], ["Ga", "2f", 0.25, 0.5, 0.9218]], "relaxed_in": "r²SCAN", "starting_structure": "a calculated one from the Alexandria database"}, "values": {"filled_shells": {"La 5d": {"electrons_per_atom": 2.1, "centre_eV": -2.01, "lower_mark_eV": -6.0, "upper_mark_eV": -0.2}, "La 4f": {"electrons_per_atom": 0.1, "centre_eV": -1.49, "lower_mark_eV": -5.1, "upper_mark_eV": -0.2}, "Ag 4d": {"electrons_per_atom": 9.8, "centre_eV": -5.13, "lower_mark_eV": -5.9, "upper_mark_eV": -4.4}, "Ga 4s": {"electrons_per_atom": 1.1, "centre_eV": -6.49, "lower_mark_eV": -8.2, "upper_mark_eV": -2.9}, "Ga 4p": {"electrons_per_atom": 2.2, "centre_eV": -2.14, "lower_mark_eV": -5.9, "upper_mark_eV": -0.4}}, "states_at_the_fermi_level_per_eV_per_atom": 0.64, "mean_states_per_eV_per_atom_in_ranges_from_the_fermi_level": {"−1.5 to 0 eV": 0.6, "−0.3 to 0 eV": 0.63, "0 to 0.3 eV": 0.66, "0 to 1.5 eV": 0.67}, "shares_at_the_fermi_level_percent": {"La 5d": 50, "Ga 4p": 24, "La 4f": 5, "Ag 4d": 2, "Ga 4s": 1, "the rest": 17}, "states_at_the_fermi_level_per_eV_per_atom_of_its_element": {"La 5d": 0.97, "La 4f": 0.1, "Ag 4d": 0.048, "Ga 4s": 0.025, "Ga 4p": 0.46}}, "ground_state": {"method": "r²SCAN", "program": "our DFT code", "energy_above_hull_meV_per_atom": 50, "magnetic_order": "none"}, "notes_on_the_results": {"notes": ["Within 1.5 eV of the Fermi level the density of states, per eV and atom and averaged over about 0.1 eV, is highest (0.95) at +0.80 eV. It stays above half of that from −1.53 to +1.33 eV, which reaches beyond those 1.5 eV. Within 1.5 eV of the Fermi level it is lowest (0.39) at +1.40 eV.", "The remaining notes are on the crystal's structure and ground state.", "The crystal lies 50 meV per atom above another structure of this formula, one built by analogy with a form of CeAgGa, in space group Imm2."]}, "run_times": {"this_property": ["Our DFT code, r²SCAN single point with density of states (6 atoms, 360 k-points, 1,920-point k-mesh for the density of states): 25 s on 16 vCPUs (Intel Xeon)."]}}